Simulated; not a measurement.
{"formula": "Ag2ZnZr2F14", "space_group": "C2/m", "property": "orbital make-up of the electronic states", "method": {"name": "r²SCAN, with Löwdin's projections of the states", "program": "our DFT code", "known_error": "In our tests on 61 crystals, our DFT code and VASP agreed within 0.05 eV on a centre and 1 point on a share nine times in ten, but another choice of orbitals often changes a share by 10 to 60% of itself, and typically moves a centre by 0.1 eV, or by 0.3 for an early metal's d and 0.7 for a metal's p."}, "notes": ["Our DFT code projects the states on free atoms' orbitals, made orthogonal by Löwdin's method, and our own script averages over energy, so counts and shares are approximate.", "A shell's centre is the mean energy of the middle 80% of its filled states, over all its element's atoms, and its marks are the means around their 10% and 90% points. Its count includes its share of the bonds, so a formally empty shell has one too.", "What a shell has below the lowest energy that is counted, as in the 2s bands of N, O and F, is left out, so its count can be short.", "In our tests against measurement (in arXiv:1505.05245 and arXiv:2007.11150), r²SCAN put the d states of Zn and Cd 1.6 to 3.2 eV too high.", "Energies are from the valence-band top, and states are counted down to −12 eV, or −17 for Zn 3d. A shell may have gaps between its marks, so its centre is a mean and needn't be a level. Weight in a distant band can pull a mark far out, and the centre too.", "The shares of the highest filled and the lowest empty state are means over any states that are degenerate with them. Those within 0.3 eV can differ, since a flatter band nearby can outweigh that state.", "The rest of the states lies in shells that aren't named, such as most elements' outer s, or in no orbital, as between the atoms. Most metals' empty p shells aren't projected on, so their neighbours' counts and shares take in part of that weight.", "The remaining notes are on the crystal's structure and ground state.", "A crystal with this formula and space group has been made, but this one began from another, predicted structure, and needn't have the same arrangement of atoms.", "r²SCAN can choose the wrong magnetic order, or give one to a crystal that really has none."], "caution": "The crystal's structure or ground state is in some doubt; see the notes after the results.", "values": {"filled_shells": {"Ag 4d": {"electrons_per_atom": 9.3, "centre_eV": -2.05, "lower_mark_eV": -4.7, "upper_mark_eV": -0.6}, "Zn 3d": {"electrons_per_atom": 10.0, "centre_eV": -3.11, "lower_mark_eV": -4.9, "upper_mark_eV": -1.2}, "Zr 4d": {"electrons_per_atom": 1.5, "centre_eV": -4.24, "lower_mark_eV": -5.6, "upper_mark_eV": -2.5}, "F 2p": {"electrons_per_atom": 5.6, "centre_eV": -3.15, "lower_mark_eV": -5.1, "upper_mark_eV": -1.5}}, "shares_within_0.3_eV_of_the_valence_band_top_percent": {"Ag 4d": 53, "F 2p": 42, "Zr 4d": 1, "the rest": 4}, "shares_within_0.3_eV_of_the_conduction_band_bottom_percent": {"Ag 4d": 60, "F 2p": 35, "Zr 4d": 1, "the rest": 3}, "shares_of_the_highest_filled_state_percent": {"Ag 4d": 49, "F 2p": 46, "Zn 3d": 1, "Zr 4d": 1, "the rest": 4}, "shares_of_the_lowest_empty_state_percent": {"Ag 4d": 63, "F 2p": 31, "Zr 4d": 1, "the rest": 5}}, "structure": {"cell": {"a": 9.022, "b": 6.643, "c": 9.157, "beta": 91}, "sites": [["Ag", "4i", 0.1915, 0, 0.3881], ["Zn", "2a", 0, 0, 0], ["Zr", "4i", 0.392, 0, 0.7947], ["F", "2b", 0, 0.5, 0], ["F", "2c", 0, 0, 0.5], ["F", "4i", 0.1926, 0, 0.8866], ["F", "4i", 0.4011, 0, 0.2872], ["F", "8j", 0.0846, 0.202, 0.1428], ["F", "8j", 0.1835, 0.32, 0.3796]], "relaxed_in": "r²SCAN", "starting_structure": "a calculated one from the Alexandria database"}, "ground_state": {"method": "r²SCAN", "program": "our DFT code", "energy_above_hull_meV_per_atom": 7, "magnetic_order": "antiferromagnetic"}, "notes_on_the_results": {"notes": ["The remaining notes are on the crystal's structure and ground state.", "Without a U, the gap in r²SCAN of a compound with moments on an open d shell can be several times too narrow."]}, "run_times": {"this_property": ["Our DFT code, r²SCAN single point with density of states (38 atoms, 45 k-points, 360-point k-mesh for the density of states, spin-polarised): 5.4 min on 16 vCPUs (AMD EPYC)."]}}